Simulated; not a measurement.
{"formula": "YIr4Sn6", "space_group": "I-42m", "property": "Mössbauer parameters", "of": {"nucleus": "119Sn"}, "method": {"name": "r²SCAN", "program": "dft", "known_error": "In our tests its isomer shifts missed 27 measured ones by 0.12 mm/s on average, and its splittings were typically a quarter off, and too large for tin(II)."}, "notes": ["The parameters are for atoms at rest. Velocities are for the γ ray of 23.87 keV. The splitting has the sign of eQVzz, for the excited level's tabulated quadrupole moment Q of −132 mb (Stone, IAEA, INDC(NDS)-0833, 2021). A site's number counts its element's sites in the structure's order.", "The isomer shift is against CaSnO₃ or SnO₂, from the density at the nucleus by a straight line that is fitted to the measured shifts of 27 sites. How well it ranks similar crystals hasn't been tested.", "Spin–orbit coupling is left out, which can move the gradients at and beside Ir and Sn. In our tests it moved some heavy elements' by next to nothing, and Bi's in Bi₂Se₃ by over half."], "structure": {"cell": {"a": 6.989, "c": 9.668}, "sites": [["Y", "2a", 0, 0, 0], ["Ir", "8i", 0.1892, 0.1892, 0.4231], ["Sn", "4c", 0, 0.5, 0], ["Sn", "8i", 0.1613, 0.1613, 0.7023]], "relaxed_in": "r²SCAN", "starting_structure": "a calculated one from the Alexandria database"}, "values": {"sites": {"Sn1": {"isomer_shift_mm_per_s": 1.64, "quadrupole_splitting_mm_per_s": -2.64, "Vzz_1e21_V_per_m2": 31.7, "asymmetry": 0.16, "Vzz_axis": "along c"}, "Sn2": {"isomer_shift_mm_per_s": 1.73, "quadrupole_splitting_mm_per_s": 1.77, "Vzz_1e21_V_per_m2": -21.3, "asymmetry": 0.03, "Vzz_axis": "towards a neighbouring Ir"}}, "mean_isomer_shift_mm_per_s": 1.7}, "ground_state": {"method": "r²SCAN", "program": "dft", "energy_above_hull_meV_per_atom": 13, "magnetic_order": "none"}, "notes_on_the_results": {"notes": ["By Löwdin's projections, Sn1's valence shell holds 1.37 s and 2.66 p electrons, of which the p orbital along the axis of Vzz holds 0.66 electrons, and the two across it 1.00 each on average; Sn2's valence shell holds 1.42 s and 2.68 p electrons, of which the p orbital along the axis of Vzz holds 1.02 electrons, and the two across it 0.83 each on average. These counts move charge from anions to cations, so they compare only between sites with like neighbours, and to about 0.03 electron. In our tests such counts followed large changes of a gradient, but not always those of about 10%. In a few test crystals an s electron was worth about +3.6 mm/s of shift, and a p electron −0.4."]}, "run_times": {"this_property": ["r²SCAN single point with electric field gradients (11 atoms, 9×9×9 k-mesh): 14 s on 16 vCPUs (AMD EPYC).", "r²SCAN single point with electric field gradients (11 atoms, 7×7×7 k-mesh): 24 s on 4 vCPUs (AMD EPYC).", "r²SCAN single point (11 atoms, 7×7×7 k-mesh): 38 s on 4 vCPUs (AMD EPYC).", "Together these used 7.9 vCPU-minutes."]}}